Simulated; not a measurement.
{"formula": "Li2ZrTeO6", "space_group": "R3", "property": "piezoelectric response", "method": {"name": "r²SCAN, from the Berry phases and stresses of strained cells, the Born charges and the vibrations at Γ, at 0 K", "program": "dft", "known_error": "In our tests of r²SCAN on three crystals like wurtzite, d₃₃ was 2 to 20% from the measured one, and a soft crystal's coefficients, or those whose electrons' and atoms' parts largely cancel, can be much further off."}, "notes": ["The coefficients are the independent ones of one domain, in Voigt's notation, with x along a and y in the plane of a and b. e is for a held strain, and d for a free crystal. Both change sign in the inverted crystal.", "The values leave out spin–orbit coupling.", "The remaining notes are on the crystal's structure and ground state.", "The gap in r²SCAN is typically 20 to 30% too narrow, by our tests."], "caution": "Some of these results are doubtful; see the notes after them.", "values": {"largest_longitudinal_e_C_per_m2": 0.45, "largest_longitudinal_d_pC_per_N": 2.1, "largest_shear_d_pC_per_N": 3.9, "size_of_hydrostatic_d_pC_per_N": 5.4, "largest_longitudinal_g_mV_m_per_N": 13.4, "largest_thickness_coupling_k2_percent": 0.5, "largest_shear_thickness_coupling_k2_percent": 0.9, "largest_clamped_film_e31f_C_per_m2": 0.85, "largest_harvesting_figure_GPa": 3.5, "e_C_per_m2": {"e11": 0.14, "e14": -0.04, "e15": 0.16, "e22": 0.29, "e31": -0.84, "e33": -0.37}, "d_pC_per_N": {"d11": 0.6, "d14": -0.4, "d15": 0.5, "d22": 1.4, "d31": -3.1, "d33": 0.8}, "elastic_constants_GPa": {"C11": 247, "C12": 49.3, "C13": 92.3, "C33": 257, "C44": 120, "C14": -28.1, "C15": 13.8}}, "structure": {"cell": {"a": 5.167, "c": 13.898}, "sites": [["Li", "3a", 0, 0, 0], ["Li", "3a", 0, 0, 0.5111], ["Zr", "3a", 0, 0, 0.7254], ["Te", "3a", 0, 0, 0.2211], ["O", "9b", 0.0359, 0.7083, 0.2951], ["O", "9b", 0.048, 0.3608, 0.8025]], "relaxed_in": "r²SCAN", "starting_structure": "a measured one from the Crystallography Open Database"}, "ground_state": {"method": "r²SCAN", "program": "dft", "energy_above_hull_meV_per_atom": 0, "magnetic_order": "none"}, "notes_on_the_results": {"notes": ["The longitudinal e is largest in size along (x, y, z) = (0.69, 0.54, 0.49), at −0.45 C/m². Of that, +0.04 comes from the electrons with the atoms held, and −0.49 from the atoms' shifts, to which the vibration at 186 cm⁻¹ (41% O, 37% Li and 21% Zr, by kinetic energy) gives −0.47.", "A plate's most nearly longitudinal thickness vibration has a coupling k² of up to 0.5%, with the plate's normal along (x, y, z) = (0.76, 0.60, 0.25). Along it, the static permittivity with the cell held is 16.9, and the stiffness against stretching is 229 GPa. A shear thickness vibration's k² is up to 0.9%, with the normal along (x, y, z) = (0.87, 0.24, 0.42). Its motion is along (x, y, z) = (0.23, 0.87, −0.43), with an e of 0.40 C/m² in size and a stiffness at zero field of 111 GPa. The static permittivity along that normal is 18.1.", "In a film that its substrate holds in the plane, the transverse coefficient e₃₁,f, which is the charge on its faces for a stretch in the plane, is up to 0.85 C/m² in size, with the film's normal along (x, y, z) = (0.00, 0.50, 0.86). With that normal, e₃₁,f is −0.85 C/m² for a stretch along (x, y, z) = (0.97, 0.22, −0.13), against −0.49 for one across that. Of the −0.85, −0.11 comes from the electrons with the atoms held, and −0.74 from the atoms' shifts, to which the vibration at 186 cm⁻¹ (41% O, 37% Li and 21% Zr, by kinetic energy) gives −0.94. The harvesting figure e₃₁,f²/ε is up to 3.5 GPa, with the normal along (x, y, z) = (−0.06, 0.64, 0.76), where e₃₁,f is 0.83 C/m² in size and the film's relative permittivity is 22.3.", "In size, the largest longitudinal d is 2.1 pC/N, along (x, y, z) = (0.75, 0.57, 0.33). The largest voltage coefficient g of a plate with electrodes on its faces, which is d over the free crystal's permittivity, both along its normal, is 13.4 mV m/N, along (x, y, z) = (0.77, 0.59, 0.27). The largest shear coefficient of any cut is 3.9 pC/N in size, with the field along (x, y, z) = (0.55, 0.38, 0.74), and the shear in a plane that contains the field. The hydrostatic coefficient, which is the polarisation that an equal pressure on all sides gives, is 5.4 pC/N in size. For a field along the polar axis, in whichever sense gives the larger result, the least of the three principal strain coefficients is −0.8 pC/N. That is no further from zero than its error of 0.8 pC/N, so its sign isn't settled.", "The remaining notes are on the crystal's structure and ground state.", "The crystal's relaxation moved far from the starting structure."]}, "run_times": {"this_property": ["r²SCAN DFPT Γ-point phonons, permittivity and Born charges with their ground state (10 atoms, 98 k-points, further k-points of its own for the field's response): 34 s on 4 vCPUs (Intel Xeon Platinum 8488C).", "r²SCAN single point with Berry-phase polarisation, 5 runs (10 atoms, 5×5×5 k-mesh): 8 to 39 s each on 4 vCPUs (Intel Xeon), summing to 2.1 min.", "Together these used 11 vCPU-minutes."]}}